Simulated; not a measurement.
{"step": "Ru(dmpd)* → Ru(CH3C(CH)CHC(CH2)CH3)* + H*", "abbreviations": {"dmpd": "2,4-dimethylpentadienyl, C7H11"}, "face": "Ru(10-15)", "about": "Part of a network of reactions for the thermal atomic layer deposition of Ru on itself. The slab was cut from the crystal at rev-vdW-DF2's lattice (a = 2.711, c = 4.276 Å), and is 7.2 Å thick, with its lowest 50% of atoms held. It has narrow (0001) terraces, between steps of both close-packed sorts. In rev-vdW-DF2's tests of this slab with Cl, CO and an adatom, a finer k-mesh than the energies' moved an energy of adsorption by up to 0.01 eV (0.6%), a wider cell (where the site was the same) by 0.01 eV (0.6%), and more held layers by 0.13 eV (7.0%), where the percentages are of those energies' mean size.", "method": "Plane-wave PAW DFT in our DFT code. rev-vdW-DF2 made the structures and vibrations, from starts that learned potentials proposed, and r²SCAN+rVV10, optB88-vdW and RPBE are single points on those structures. optB88-vdW is close kin to rev-vdW-DF2, so their agreement shows little, and RPBE has no dispersion, so it binds large fragments too weakly. A star marks what is adsorbed. Each fragment is alone in its cell on a clean face, where a film that grows is crowded and rough. Energies are electronic, with no zero-point energy unless they say so. The slab is Ru80, with its lowest 40 atoms held, in a cell of 1.35 nm² by 25 Å, with a dipole correction. Its k-mesh is 2×2 shifted for structures and 3×3 for energies, which are extrapolated from a Gaussian smearing of 0.2 eV. Each energy had a search for lower electronic states. rev-vdW-DF2's also tested for a magnet, and the other methods have spin only where it found one. Wavenumbers are with the slab held still, so by the reduced mass the stretch of a bond to one of its atoms is too low, by up to about half where that atom is much the lighter. Reactants and products are each at their lowest found, and apart, from runs that aren't among those timed here. Atoms count as bonded within 1.22 times the sum of their covalent radii plus 0.1 Å, and hollows of different stacking aren't told apart.", "search": "The learned potential PET-MAD began 18 scans and 40 guesses with the bonds half made, and refined the lowest, which it also tried at 24 other places. Another learned potential climbed from 32 copies of the lowest tops. DFT tried 3 of the lowest paths, and a lower one may exist. Moves between sites and conformers are taken to be faster than the step. One calculator jumped between all these structures, which is the likely cause of any warning on its trajectory's energy.", "known_errors": ["Against 15 barriers of small molecules on Ru, Rh, Ir and NiAl, derived from measurements (three are those of functionals that match molecular beams, one of them RPBE), the mean absolute error was 0.41 eV (46% of the mean size) in rev-vdW-DF2, 0.50 (55%) in r²SCAN+rVV10, 0.35 (39%) in optB88-vdW and 0.16 (18%) in RPBE. On average rev-vdW-DF2 put the 7 from the gas 0.56 eV (77%) too low, the 5 splittings on the surface 0.29 eV (31%) too low and the 3 recombinations 0.28 eV (22%) too high. In rev-vdW-DF2, 29 differences between them of over 0.2 eV (0.87 on average) were 58% off, and 86% had the right sign. So rev-vdW-DF2 missed our pass mark (0.2 eV and 25%, with differences under 50% off and 85% right in sign). RPBE met it. Trends between faces are barely tested. No measured case had a halogen, a precursor or a large ligand, or was on Mo or a silicide.", "In all 26 whole reactions that were checked against tabulated enthalpies (of metal halides, carbonyls and RuO₄), all four methods put the way from the gaseous precursor to the film too far uphill, by a mean 1.6 to 1.9 eV a molecule (47% to 57% of the mean size). Their spread doesn't show this error, and how it's shared among the steps is unknown.", "A random 162 steps were searched again on PET-MAD alone, about three times as hard and from another seed. In rev-vdW-DF2 its top was over 0.1 eV lower (about 14% of a typical barrier) in 24, and that much higher in 11. Only 10 of the lower ones were converged saddles that lead to the products, and those were at most 0.5 eV lower.", "As a test of the program alone, VASP made r²SCAN+rVV10 single points on the same structures for 1099 steps of smaller fragments without spin. Its barriers differed from our DFT code's by a mean 0.004 eV (0.6% of their mean size), and by at most 0.03."], "outcome": "The top is a saddle that was converged on DFT's forces, with a negative curvature along its mode. DFT relaxations from its two sides gave the structures before and after it. Those could stop at 0.05 eV/Å, so either may be a shelf and no true minimum.", "top_above_the_reactants_eV": {"rev-vdW-DF2": 0.86, "r²SCAN+rVV10": 0.87, "optB88-vdW": 0.97, "RPBE": 1.14, "range": "0.28 eV, 29% of their mean size (0.11 eV without RPBE)"}, "reaction_energy_eV": {"rev-vdW-DF2": -0.47, "r²SCAN+rVV10": -0.61, "optB88-vdW": -0.36, "RPBE": -0.39, "range": "0.25 eV, 55% of their mean size (0.25 eV without RPBE)", "signs": "agree"}, "rates": {"about": "By transition-state theory, at kT/h over the highest in free energy of the top and the two sides, with no tunnelling, diffusion or count of equivalent paths. Where two fragments meet, a constant is per site, and is to be multiplied by both coverages. The adsorbate's atoms vibrate harmonically on a rigid slab, with imaginary modes and those under 50 cm⁻¹ raised to that, which understates the entropy of what is loosely bound.", "°C": [200, 300, 400], "forward": {"rev-vdW-DF2_zero_point_change_to_the_top_eV": -0.16, "rev-vdW-DF2_prefactor_over_the_top_at_300_°C_per_s": "5.4e+12", "log10_rate_constant_per_s": {"rev-vdW-DF2": [5.2, 6.6, 7.6], "r²SCAN+rVV10": [5.1, 6.5, 7.5], "optB88-vdW": [4.0, 5.6, 6.7], "RPBE": [2.3, 4.1, 5.5], "range": [2.9, 2.5, 2.1], "range_without_RPBE": [1.2, 1.0, 0.9]}}, "backward": {"rev-vdW-DF2_zero_point_change_to_the_top_eV": -0.02, "rev-vdW-DF2_prefactor_over_the_top_at_300_°C_per_s": "1.0e+13", "log10_rate_constant_per_s": {"rev-vdW-DF2": [-1.0, 1.5, 3.2], "r²SCAN+rVV10": [-2.5, 0.2, 2.2], "optB88-vdW": [-1.0, 1.5, 3.3], "RPBE": [-3.0, -0.2, 1.8], "range": [2.0, 1.7, 1.5], "range_without_RPBE": [1.5, 1.3, 1.1]}}}, "in_rev-vdW-DF2": {"apart": {"Ru(dmpd)*": "Ru to 5 Ru; C to 1 Ru (×3); C to 2 Ru", "Ru(CH3C(CH)CHC(CH2)CH3)*": "Ru to 5 Ru; C to 2 Ru (×2); C to 1 Ru (×3)", "H*": "H to 2 Ru"}, "along_the_path": {"before": {"eV_against_the_top_on_the_structures_mesh": -0.3, "parting_C13–H14_Å": 1.15, "bonded": "Ru to 5 Ru; C to 1 Ru (×3); C to 2 Ru; H to 1 Ru"}, "top": {"eV_against_the_top_on_the_structures_mesh": 0.0, "parting_C13–H14_Å": 1.55, "bonded": "Ru to 5 Ru; C to 1 Ru (×3); C to 2 Ru; H to 1 Ru"}, "after": {"eV_against_the_top_on_the_structures_mesh": -0.64, "parting_C13–H14_Å": 2.68, "bonded": "Ru to 5 Ru; C to 1 Ru (×3); C to 2 Ru; H to 2 Ru"}}, "at_the_top": {"bonds_to_the_slab_Å": {"Ru1–Ru(s)": [2.51, 2.52, 2.6, 2.65, 2.65], "C5–Ru(s)": [2.26], "C10–Ru(s)": [2.2], "C12–Ru(s)": [2.4], "C13–Ru(s)": [2.06, 2.26], "H14–Ru(s)": [1.68]}, "own_bonds_Å": {"Ru1–C2": 2.12, "C2–C5": 1.47, "C5–C6": 1.52, "C5–C10": 1.44, "C10–C12": 1.47, "C12–C13": 1.42, "C12–C16": 1.51}, "bader_charge_e": -0.48, "bader_charges_e": {"Ru1": 0.14, "C2": -0.18, "C5": -0.08, "C6": 0.02, "C10": -0.12, "C12": -0.05, "C13": -0.29, "C16": 0.01}, "work_function_eV": {"clean": 4.87, "with_it": 4.23}, "d_band_centre_of_the_bonded_atoms_when_clean_eV": -1.46, "largest_move_of_a_slab_atom_Å": 0.12, "wavenumbers_cm-1": "860i 61 83 125 137 147 179 187 203 206 244 256 300 318 363 377 407 456 516 549 558 622 664 784 854 868 897 913 961 964 989 995 1021 1096 1173 1233 1304 1334 1342 1349 1391 1394 1408 1417 1420 1428 1782 2761 2853 2884 2918 2922 2943 2967 2991 3007 3050", "structure_Å": "Ru1 0.00 0.00 0.57; C2 0.93 0.39 2.44; H3 1.46 -0.49 2.83; H4 0.03 0.62 3.04; C5 1.73 1.58 2.13; C6 1.12 2.90 2.57; H7 1.21 3.01 3.67; H8 1.64 3.78 2.13; H9 0.06 2.96 2.31; C10 3.12 1.63 1.77; H11 3.58 2.61 1.98; C12 4.16 0.60 1.59; C13 3.93 -0.72 1.09; H14 2.70 -1.56 1.51; H15 4.70 -1.45 1.40; C16 5.47 0.89 2.28; H17 5.81 1.92 2.06; H18 6.26 0.19 1.95; H19 5.36 0.80 3.37; Ru(s) -0.22 1.39 -1.51; Ru(s) 0.07 -1.42 -1.52; Ru(s) -2.27 -0.25 -0.68; Ru(s) 1.99 1.62 -0.11; Ru(s) 2.29 -1.18 -0.08; Ru(s) 4.29 0.45 -0.80"}}, "run_times": ["a search for a fragment's poses with the learned potential PET-MAD (99 atoms): 1,167 s on 16 vCPUs (Intel Xeon).", "a search for a step's saddles with the learned potential PET-MAD (99 atoms): 646 s on 16 vCPUs (AMD EPYC).", "rev-vdW-DF2 search for a saddle and its ends in our DFT code, with the learned potential PET-MAD choosing the steps, 2 runs (99 atoms): 812 to 818 s each on 16 vCPUs (AMD EPYC, Intel Xeon).", "rev-vdW-DF2 relaxation of a slab in our DFT code (80 atoms): 45 s on 16 vCPUs (AMD EPYC).", "rev-vdW-DF2 single point on a slab in our DFT code, with a search for lower electronic states, 3 runs (80 to 99 atoms): 31 to 803 s each on 16 vCPUs (AMD EPYC).", "r²SCAN+rVV10 single point on a slab in our DFT code, with a search for lower electronic states, 2 runs (80 to 99 atoms): 170 to 241 s each on 16 vCPUs (AMD EPYC).", "optB88-vdW single point on a slab in our DFT code, with a search for lower electronic states, 2 runs (80 to 99 atoms): 45 to 94 s each on 16 vCPUs (AMD EPYC, Intel Xeon).", "RPBE single point on a slab in our DFT code, with a search for lower electronic states, 2 runs (80 to 99 atoms): 39 to 130 s each on 16 vCPUs (AMD EPYC, Intel Xeon).", "searches for saddles and their ends with a learned potential, and not DFT (99 atoms): 33 s on one shared H100.", "rev-vdW-DF2 force constants of an adsorbate by finite differences in our DFT code, 4 runs (99 atoms): 716 to 1,471 s each on 16 vCPUs (AMD EPYC, Intel Xeon)."]}